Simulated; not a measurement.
{"formula": "BN", "space_group": "P6_3/mmc", "property": "Bader charges", "method": {"name": "r²SCAN+rVV10, with Bader's analysis of the density", "program": "our DFT code", "known_error": "In our tests on over 100 crystals, our DFT code's and VASP's mean charges of an element differed by 0.01 e in the median, and by about 0.3 e at most, in perchlorates, where our DFT code's match a calculation with all the electrons."}, "notes": ["A Bader charge is not an oxidation state: in a salt it's usually smaller, and in an alloy it also counts how the atoms share the space.", "Our own script averages the atoms' charges, and gives any maximum of the density on a bond between two like atoms of a non-metal or metalloid to those atoms.", "The remaining notes are on the crystal's structure and ground state.", "The gap in r²SCAN+rVV10 is typically 20 to 30% too narrow, by our tests."], "structure": {"cell": {"a": 2.501, "c": 6.525}, "sites": [["B", "2c", "1/3", "2/3", 0.25], ["N", "2d", "1/3", "2/3", 0.75]], "relaxed_in": "r²SCAN+rVV10", "starting_structure": "a measured one from the Crystallography Open Database"}, "values": {"mean_charges_e": {"B": 2.31, "N": -2.31}, "mean_basin_volumes_Å3": {"B": 1.8, "N": 15.8}}, "ground_state": {"method": "r²SCAN+rVV10", "program": "our DFT code", "energy_above_hull_meV_per_atom": 0, "magnetic_order": "none"}, "run_times": {"this_property": ["Our DFT code, r²SCAN+rVV10 single point with Bader charges (4 atoms, 1,350 k-points): 4 s on 4 vCPUs (AMD EPYC)."]}}